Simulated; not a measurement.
{"formula": "In5As3S3", "space_group": "Pmm2", "property": "surface energy and band edges", "of": {"face": "(1 1 0)", "terminations": ["In, with S at 0.61 Å beneath it as cut", "S, with As at 0.10 Å beneath it as cut"]}, "method": {"name": "r²SCAN+rVV10 on a slab", "program": "dft"}, "notes": ["The cut breaks 5.1 In–As (2.60 to 2.61 Å) and 2.6 In–S (2.56 Å) bonds per nm², for the two new faces together.", "The slab's two sides differ, so its energy and stress are their means, and any pair of numbers is in the order of the terminations.", "The slab is bare and stoichiometric. A learned potential (PET-OMat) chose its cut."], "caution": "Some of these results are doubtful; see the notes after them.", "values": {"mean_surface_energy_J_per_m2": null, "ionisation_energy_eV": null, "electron_affinity_eV": null}, "structure": {"cell": {"a": 4.167, "b": 12.451, "c": 5.933}, "sites": [["In", "1a", 0, 0, 0], ["In", "2g", 0, 0.3485, 0.0274], ["In", "2h", 0.5, 0.1768, 0.5052], ["As", "1c", 0.5, 0, 0.2634], ["As", "2g", 0, 0.1779, 0.7669], ["S", "1b", 0, 0.5, 0.7775], ["S", "2h", 0.5, 0.3461, 0.2776]], "relaxed_in": "r²SCAN+rVV10", "starting_structure": "a calculated one, made by putting other elements into a structure from the Materials Project or the Crystallography Open Database and relaxing it with the learned potential PET-OMat", "slab": {"atoms": 55, "thickness_A": 19.8, "surface_cell": {"a": 5.93, "b": 13.13, "gamma": 90.0}}}, "ground_state": {"method": "r²SCAN+rVV10", "program": "dft", "energy_above_hull_meV_per_atom": 55, "magnetic_order": "none"}, "notes_on_the_results": {"notes": ["As cut, the slab has an electric field inside, from a polar cut or from charge that passes between its sides, and it wasn't relaxed. Another termination of this face needn't have one. Such a field tilts a slab's levels, and makes its energy depend on its thickness. So its figures are unreliable, and none is given as a value.", "The remaining notes are on the crystal's structure and ground state.", "At its size, the gap in r²SCAN+rVV10 is typically 20 to 40% too narrow, by our tests, and can be under half the real one."], "on_the_method": {"known_error": "None applies, since it gives no value."}}, "run_times": {"this_property": ["The learned potential PET-OMat, first guess at the structure, which DFT may not use (11 atoms): 7 s on 4 vCPUs (Intel Xeon).", "The learned potential PET-OMat, screening and relaxations of candidate slabs, 5 runs (at most 128 atoms): from 42 s (1 face) to 7.1 min (13 faces) on 16 vCPUs, summing to 13 min.", "r²SCAN+rVV10 single point, 25 runs: from 16 s (22 atoms, 35 k-points, cell with vacuum) to 4.5 min (55 atoms, 50 k-points, cell with vacuum) on 16 vCPUs (AMD EPYC), summing to 43 min.", "r²SCAN+rVV10 single point, 2 runs (11 atoms): 11 s (12 k-points, cell with vacuum) and 25 s (135 k-points) on 4 vCPUs (AMD EPYC).", "r²SCAN+rVV10 single point, 4 runs: from 11 s (11 atoms, 105 k-points) to 45 s (22 atoms, 81 k-points) on 4 vCPUs, summing to 1.9 min.", "r²SCAN+rVV10 relaxation in a fixed cell (11 atoms, 24 k-points, cell with vacuum, 6 steps): 31 s on 4 vCPUs (AMD EPYC).", "r²SCAN+rVV10 relaxation in a fixed cell, 3 runs (cell with vacuum): from 29 s (22 atoms, 24 k-points, 5 steps) to 4.4 min (110 atoms, 4 k-points, 9 steps) on 16 vCPUs (AMD EPYC), summing to 6.3 min.", "r²SCAN+rVV10 single point with band energies, 2 runs (cell with vacuum): 36 s (22 atoms, 35 k-points, bands at 33 k-points) and 6.4 min (110 atoms, 9 k-points, bands at 12 k-points) on 16 vCPUs (AMD EPYC).", "r²SCAN+rVV10 single point with band energies (11 atoms, 64 k-points, bands at 1 k-point): 14 s on 4 vCPUs (AMD EPYC).", "HSE06 single point with band energies (11 atoms, 64 k-points, bands at 1 k-point): 29 s on 16 vCPUs (AMD EPYC).", "HSE06 single point, 2 runs (cell with vacuum): 20 s (11 atoms, 12 k-points) and 6.4 min (66 atoms, 4 k-points) on 16 vCPUs (AMD EPYC).", "Together these used 21 vCPU-hours.", "These runs were for 9 cuts of its faces together."]}}